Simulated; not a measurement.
{"series": "ScCl3* → ScCl2* + Cl*, on the clean faces of conductors", "what_changes": "the face", "about": "These values are gathered from the members' own records, and the series may have further members that aren't given here. A pair of members is compared in the methods that have both. The methods disagree on it if two put it in opposite orders, each by more than any stated margin, and it's otherwise too close to tell if one is within that margin. Signs are counted likewise. A percentage is null where the mean size is within the margin. Agreement between methods doesn't show that they're right.", "quantities": [{"quantity": "the reaction's energy, in eV", "methods_and_checks": ["Plane-wave PAW DFT. rev-vdW-DF2 made the structures and vibrations, from starts that learned potentials proposed, and r²SCAN+rVV10, optB88-vdW and RPBE are single points on those structures. optB88-vdW is close kin to rev-vdW-DF2, so their agreement shows little, and RPBE has no dispersion, so it binds large fragments too weakly. A star marks what is adsorbed. Each fragment is alone in its cell on a clean face, where a film that grows is crowded and rough. Energies are electronic, with no zero-point energy unless they say so. Against 9 binding energies of H, O and small molecules on Ru, Rh and Ir, derived from measurements, the mean absolute error was 0.33 eV (29% of the mean size) in rev-vdW-DF2, 0.49 (43%) in r²SCAN+rVV10, 0.33 (29%) in optB88-vdW and 0.29 (25%) in RPBE. In rev-vdW-DF2, all of them were too strong. RPBE's error is mostly that of NH₃ and two alkanes, which it binds too weakly or not at all. In rev-vdW-DF2, 7 differences between them of over 0.2 eV (0.61 on average) were 25% off, and 100% had the right sign. So rev-vdW-DF2 missed our pass mark (0.2 eV and 25%, with differences under 50% off and 85% right in sign). Trends between faces are barely tested. No measured case had a halogen, a precursor or a large ligand, or was on Mo or a compound. In all 26 whole reactions that were checked against tabulated enthalpies (of metal halides, carbonyls and RuO₄), all four methods put the way from the gaseous precursor to the film too far uphill, by a mean 1.6 to 1.9 eV a molecule (47% to 57% of the mean size). Their spread doesn't show this error, and how it's shared among the steps is unknown."], "members": [{"member": "Al₃Sc(111)", "rev-vdW-DF2": 0.65, "r²SCAN+rVV10": 0.67, "optB88-vdW": 0.69, "RPBE": 0.68}, {"member": "ScSi(010)", "rev-vdW-DF2": 0.64, "r²SCAN+rVV10": 0.55, "optB88-vdW": 0.62, "RPBE": 0.51}], "agreement": {"margin": 0.05, "all methods but RPBE": {"on_each_member's_sign": {"agree": 2, "disagree": 0}, "on_each_pair's_order": {"agree": 0, "disagree": 0, "too_close_to_tell": 1}}, "all methods": {"on_each_member's_sign": {"agree": 2, "disagree": 0}, "on_each_pair's_order": {"agree": 0, "disagree": 0, "too_close_to_tell": 1}}, "r²SCAN+rVV10 against rev-vdW-DF2": {"on_each_member's_sign": {"agree": 2, "disagree": 0}, "on_each_pair's_order": {"agree": 0, "disagree": 0, "too_close_to_tell": 1}, "mean_difference": -0.035, "mean_absolute_difference_as_percent_of_the_mean_size": 8.5, "mean_absolute_difference_in_changes_between_members_as_percent_of_their_mean_size": null}, "optB88-vdW against rev-vdW-DF2": {"on_each_member's_sign": {"agree": 2, "disagree": 0}, "on_each_pair's_order": {"agree": 0, "disagree": 0, "too_close_to_tell": 1}, "mean_difference": 0.01, "mean_absolute_difference_as_percent_of_the_mean_size": 4.7, "mean_absolute_difference_in_changes_between_members_as_percent_of_their_mean_size": null}, "RPBE against rev-vdW-DF2": {"on_each_member's_sign": {"agree": 2, "disagree": 0}, "on_each_pair's_order": {"agree": 0, "disagree": 0, "too_close_to_tell": 1}, "mean_difference": -0.05, "mean_absolute_difference_as_percent_of_the_mean_size": 12.4, "mean_absolute_difference_in_changes_between_members_as_percent_of_their_mean_size": null}}}, {"quantity": "the barrier, as the rise from the reactants to the highest of them, the top and the products, in eV", "methods_and_checks": ["Plane-wave PAW DFT. rev-vdW-DF2 made the structures and vibrations, from starts that learned potentials proposed, and r²SCAN+rVV10, optB88-vdW and RPBE are single points on those structures. optB88-vdW is close kin to rev-vdW-DF2, so their agreement shows little, and RPBE has no dispersion, so it binds large fragments too weakly. A star marks what is adsorbed. Each fragment is alone in its cell on a clean face, where a film that grows is crowded and rough. Energies are electronic, with no zero-point energy unless they say so. Against 15 barriers of small molecules on Ru, Rh, Ir and NiAl, derived from measurements (three are those of functionals that match molecular beams, one of them RPBE), the mean absolute error was 0.41 eV (46% of the mean size) in rev-vdW-DF2, 0.50 (55%) in r²SCAN+rVV10, 0.35 (39%) in optB88-vdW and 0.16 (18%) in RPBE. On average rev-vdW-DF2 put the 7 from the gas 0.56 eV (77%) too low, the 5 splittings on the surface 0.29 eV (31%) too low and the 3 recombinations 0.28 eV (22%) too high. In rev-vdW-DF2, 29 differences between them of over 0.2 eV (0.87 on average) were 58% off, and 86% had the right sign. So rev-vdW-DF2 missed our pass mark (0.2 eV and 25%, with differences under 50% off and 85% right in sign). RPBE met it. Trends between faces are barely tested. No measured case had a halogen, a precursor or a large ligand, or was on Mo or a silicide. In all 26 whole reactions that were checked against tabulated enthalpies (of metal halides, carbonyls and RuO₄), all four methods put the way from the gaseous precursor to the film too far uphill, by a mean 1.6 to 1.9 eV a molecule (47% to 57% of the mean size). Their spread doesn't show this error, and how it's shared among the steps is unknown."], "members": [{"member": "Al₃Sc(111)", "rev-vdW-DF2": 0.69, "r²SCAN+rVV10": 0.73, "optB88-vdW": 0.72, "RPBE": 0.7}, {"member": "ScSi(010)", "rev-vdW-DF2": 0.79, "r²SCAN+rVV10": 0.75, "optB88-vdW": 0.76, "RPBE": 0.73}], "agreement": {"margin": 0.05, "all methods but RPBE": {"on_each_member's_sign": {"agree": 2, "disagree": 0}, "on_each_pair's_order": {"agree": 0, "disagree": 0, "too_close_to_tell": 1}}, "all methods": {"on_each_member's_sign": {"agree": 2, "disagree": 0}, "on_each_pair's_order": {"agree": 0, "disagree": 0, "too_close_to_tell": 1}}, "r²SCAN+rVV10 against rev-vdW-DF2": {"on_each_member's_sign": {"agree": 2, "disagree": 0}, "on_each_pair's_order": {"agree": 0, "disagree": 0, "too_close_to_tell": 1}, "mean_difference": 0.0, "mean_absolute_difference_as_percent_of_the_mean_size": 5.4, "mean_absolute_difference_in_changes_between_members_as_percent_of_their_mean_size": 80.0}, "optB88-vdW against rev-vdW-DF2": {"on_each_member's_sign": {"agree": 2, "disagree": 0}, "on_each_pair's_order": {"agree": 0, "disagree": 0, "too_close_to_tell": 1}, "mean_difference": 0.0, "mean_absolute_difference_as_percent_of_the_mean_size": 4.1, "mean_absolute_difference_in_changes_between_members_as_percent_of_their_mean_size": 60.0}, "RPBE against rev-vdW-DF2": {"on_each_member's_sign": {"agree": 2, "disagree": 0}, "on_each_pair's_order": {"agree": 0, "disagree": 0, "too_close_to_tell": 1}, "mean_difference": -0.025, "mean_absolute_difference_as_percent_of_the_mean_size": 4.7, "mean_absolute_difference_in_changes_between_members_as_percent_of_their_mean_size": 70.0}}}]}